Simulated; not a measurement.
{"formula": "Ga4AsP3", "space_group": "P-43m", "property": "core-level shift in X-ray photoemission", "of": {"line": "As 3d", "reference": "arsenic, in space group 166"}, "method": {"name": "r²SCAN without spin–orbit coupling, with a core electron taken out of one atom in a supercell of 32 atoms, and the valence electrons relaxed (ΔSCF). Our own script subtracts the reference crystal's result", "program": "VASP 6.6.1, with our DFT code and pydefect 0.10.1 for a charged supercell's images", "known_error": "In our tests on 31 lines of mostly covalent crystals with a gap and no oxygen or halogen, it missed the measured shifts by 0.3 eV on average, usually too high, and by about 0.9 in diamond, AlN and ZnS, while in ionic oxides most shifts were about 1 eV too high."}, "notes": ["The hole leaves the supercell charged. The screening part includes a correction of +0.24 eV for its periodic images, with the electrons' permittivity of 9.8 that our DFT code gives in r²SCAN.", "Counted from the valence band's top, as the known error's measurements of such crystals are too, a shift tells as much of that top as of the atom's charge. Counted from the Fermi level, as most spectra are, the line would lie higher by up to that top's real distance from the conduction band. The top is r²SCAN's, whose error differs between kinds of state, so a small shift between two crystals with unlike tops may be the functional's.", "A positive shift is a higher binding energy than the reference's. The initial-state part is from the level's depth in the ground state, and the screening part is positive where the hole is screened less well than in the reference. Satellites, vibrations and surfaces are left out.", "The level's depth is from the crystal's own cell, and the screening part from two runs of the supercell with the same settings, with the hole and without. There the hole's atom is a species of its own, and the others may have softer PAW files.", "The reference was calculated at its measured structure.", "The remaining notes are on the crystal's structure and ground state.", "The gap in r²SCAN is typically 20 to 30% too narrow, by our tests."], "caution": "Some of these results are doubtful; see the notes after them.", "structure": {"cell": {"a": 5.505}, "sites": [["Ga", "4e", 0.2542, 0.2542, 0.2542], ["As", "1a", 0, 0, 0], ["P", "3c", 0, 0.5, 0.5]], "relaxed_in": "r²SCAN", "starting_structure": "an ordered model of a disordered alloy, made by putting other elements into a structure from the Materials Project or the Crystallography Open Database and relaxing it with the learned potential PET-OMat"}, "values": {"binding_energy_from_the_valence_band_top_eV": 40.27, "binding_energy_shift_eV": -1.43, "initial_state_part_eV": -1.8, "screening_part_eV": 0.37, "counted_from": "the valence band's top", "reference_counted_from": "the Fermi level"}, "ground_state": {"method": "r²SCAN", "program": "our DFT code", "energy_above_hull_meV_per_atom": 6, "magnetic_order": "none"}, "notes_on_the_results": {"notes": ["In the supercell of the reference, arsenic, the hole raises the Fermi level by 0.2 eV, so these energies may all be too low by up to that much."]}, "run_times": {"this_property": ["Our DFT code, r²SCAN DFPT permittivity and Born charges with their ground state (8 atoms, 108 k-points, 500-point k-mesh for the density and further k-points of its own for the field's response): 48 s on 4 vCPUs (AMD EPYC).", "pydefect, image-charge correction: 3 s on 4 vCPUs (AMD EPYC).", "Its runs, timed or not, include those on its reference."]}}